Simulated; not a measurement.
{"formula": "Cu2CrSiS4", "space_group": "I-42m", "property": "band gap and magnetic moments under pressure", "method": {"name": "r²SCAN, from cells of slightly less and more volume with the shape and atoms relaxed, at 0 K", "program": "dft", "known_error": "In our tests of r²SCAN on nine mostly stiff crystals without moments, the gap's dE/d ln V was on average 1.0 eV from the measured one and its dE/dP 7 meV per GPa, though a soft crystal's error per GPa can be many times that, and those tests say nothing of a magnet's slopes."}, "notes": ["The remaining notes are on the crystal's structure and ground state.", "r²SCAN can choose the wrong magnetic order, or give one to a crystal that really has none."], "caution": "Some of these results are doubtful; see the notes after them.", "structure": {"cell": {"a": 5.429, "c": 9.885}, "sites": [["Cu", "4d", 0, 0.5, 0.25], ["Cr", "2a", 0, 0, 0], ["Si", "2b", 0, 0, 0.5], ["S", "8i", 0.2285, 0.2285, 0.377]], "relaxed_in": "r²SCAN", "starting_structure": "a calculated one from the Alexandria database"}, "values": {"gap_slope_with_pressure_meV_per_GPa": -3.5, "gap_slope_with_log_volume_eV": 0.29, "least_direct_gap_slope_with_log_volume_eV": 0.19, "log_moment_slope_with_log_volume": 0.22, "hydrostatic_bulk_modulus_GPa": 82.2}, "ground_state": {"method": "r²SCAN", "program": "dft", "energy_above_hull_meV_per_atom": 63, "band_gap_eV": 0.24, "magnetic_order": "antiferromagnetic"}, "notes_on_the_results": {"notes": ["With 1% less and more volume (steps of 0.01 in ln V), and the shape and atoms relaxed, in the same magnetic order, the pressure changes by +0.84 and −0.80 GPa, which is a bulk modulus of 82.2 GPa. Each 1% of volume changes a by 0.25% and c by 0.50%.", "The r²SCAN gap changes by −5 meV when squeezed and by +1 meV when stretched, so dE/d ln V is 0.29 eV and dE/dP is −3.5 meV per GPa. The two sides differ, so that slope is rough.", "The least direct gap changes by −2 meV when squeezed and by +2 meV when stretched, so its dE/d ln V is 0.19 eV and its dE/dP is −2.3 meV per GPa.", "The integral of the spin density's size, which is 0.54 μB per atom, changes by −0.22% when squeezed and by +0.22% when stretched, so d ln m/d ln V is 0.22.", "A slope of under 1 eV in the volume is within the method's error, so even its sign is unsure.", "The remaining notes are on the crystal's structure and ground state.", "Calculated moments can open a gap as narrow as this crystal's in one that is really a metal, as r²SCAN's do in TaSe₂, though a real gap may also be wider."]}, "run_times": {"this_property": ["r²SCAN relaxation in a fixed cell, 6 runs (16 atoms, 128 k-points, spin-polarised): from 18 s (1 step) to 42 s (4 steps) on 16 vCPUs (Intel Xeon), summing to 3.4 min.", "r²SCAN single point with band energies, 3 runs (16 atoms, 128 k-points, spin-polarised): from 24 s (bands at 102 k-points) to 69 s (bands at 103 k-points) on 16 vCPUs (Intel Xeon), summing to 2.4 min.", "Together these used 93 vCPU-minutes."]}}